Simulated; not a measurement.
{"formula": "Cu3Al", "space_group": "Pmmn", "property": "dilute substitutional solute", "of": {"solute": "Ru"}, "method": {"name": "r²SCAN supercell, relaxed in a fixed cell and corrected for its strain", "program": "dft", "known_error": "In pure non-magnetic metals, plain r²SCAN missed 22 measured heats of solution by 0.13 eV on average and up to 0.5, 32 changes of volume by 0.6 Å³ and up to 3.8, with transition metals' the worst, and 18 bindings with a vacancy by 0.07 eV and up to 0.2, and all three heats at saturation were 0.3 to 0.7 eV too high; no compound was checked."}, "notes": ["One atom of Ru took the place of one of Cu or Al in a supercell of 64 atoms that repeats every 9.8 Å, and the atoms were relaxed in the fixed cell. Each of three unlike sites was calculated.", "An element's sites are numbered in the order in which the structure lists them."], "values": {"replaces": "Cu", "site": ["Cu", "4e", 0.25, 0.0009, 0.6627], "heat_of_solution_from_its_element_eV": 0.04, "chemical_potential_of_the_replaced_atom_for_that_heat_from_its_element_eV": -0.07, "heat_of_solution_at_saturation_eV": 1.01, "change_of_volume_Å3_per_solute_atom": 2.8}, "structure": {"origin_choice": 2, "cell": {"a": 4.189, "b": 5.119, "c": 4.492}, "sites": [["Cu", "2a", 0.25, 0.25, 0.1661], ["Cu", "4e", 0.25, 0.0009, 0.6627], ["Al", "2b", 0.25, 0.75, 0.1632]], "relaxed_in": "r²SCAN", "starting_structure": "a calculated one from the Materials Project"}, "ground_state": {"method": "r²SCAN", "program": "dft", "energy_above_hull_meV_per_atom": 0, "magnetic_order": "none"}, "notes_on_the_results": {"notes": ["Its heat of solution on Cu2 is 0.04 eV, counted from hcp Ru (space group P6_3/mmc). That is for the growth of the host that favours the solute most, with a chemical potential, counted from the element at 0 K, of −0.07 eV for Cu, in equilibrium with solid Cu₉Al₄ from the Materials Project. The heat would be 0.06 eV on Cu1 and 1.02 eV on Al, in the growth that favours each. So those differences needn't be site preferences. The Ru prefers the site of Cu2 to that of Al by 1.08 eV where the host is grown poorest in Cu, and the site of Cu2 to that of Al by 0.95 eV where it is poorest in Al. At saturation the heat on Cu2 is 1.01 eV, with chemical potentials, counted from the elements at 0 K, of −0.95 eV for Ru and −0.04 eV for Cu, in equilibrium with solid Cu₁₀Al₃ (structure by analogy) and solid Ru₂CuAl₃ from Alexandria. That heat depends on how stable solid Cu₁₀Al₃ and solid Ru₂CuAl₃ really are, for which only a predicted structure was used. The higher the heat at saturation, the less dissolves.", "With the Ru on Cu2, relaxing moves the nearest atoms: 8 Cu by 0.05 Å outwards on average; 4 Al by 0.03 Å inwards on average. The Ru ends 0.04 Å off the site, and as nearest neighbours has 4 Al at 2.54 to 2.57 Å and 8 Cu at 2.61 to 2.65 Å. By the cell's stress and the host's bulk modulus, each atom of Ru would swell the crystal by 2.8 Å³, or 23% of a mean atom's volume. The Ru has next to no moment.", "On Cu1 the Ru would change the volume by +2.7 Å³, and has 4 Al at 2.53 Å and 8 Cu at 2.63 Å. On Al it would change the volume by +0.0 Å³, and has 12 Cu at 2.57 to 2.60 Å.", "No site between the atoms was calculated. Each cell was relaxed again after the Ru had been pushed 0.3 Å off its place, so that no symmetry could hold it. That gained no more than 0.02 eV. A lower form may still have been missed. Zero-point motion and the entropy of vibrations are left out."]}, "run_times": {"this_property": ["Choice of a supercell: 3 s on 16 vCPUs (AMD EPYC).", "r²SCAN single point (8 atoms, 1,728 k-points): 33 s on 4 vCPUs (Intel Xeon 6975P-C).", "r²SCAN single point, 8 runs: from 13 s (8 atoms, 1,728 k-points) to 5.8 min (64 atoms, 6×6×6 k-mesh) on 16 vCPUs (AMD EPYC), summing to 22 min.", "r²SCAN relaxation in a fixed cell, 9 runs (64 atoms, 3×3×3 k-mesh): from 55 s (4 steps) to 2.8 min (5 steps) on 16 vCPUs (AMD EPYC), summing to 16 min.", "Together these used 10 vCPU-hours.", "Its runs, timed or not, include those on the perfect crystal, but not any shared ones behind its elements' energies and its competing phases."]}}